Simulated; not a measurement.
{"formula": "DyRhGe2", "space_group": "Immm", "property": "Bader charges", "method": {"name": "r²SCAN, with Bader's analysis of the density", "program": "our DFT code", "known_error": "In our tests on ten compounds of lanthanides with 4f in the core, our DFT code's charge on the lanthanide was 0.03 to 0.08 e higher than VASP's, and no other element's differed by more."}, "notes": ["Sites are numbered by element in the order of the structure's list, and are given only where an element's atoms differ by 0.05 e or more.", "A Bader charge is not an oxidation state: in a salt it's usually smaller, and in an alloy it also counts how the atoms share the space.", "Our own script averages the atoms' charges, and gives any maximum of the density on a bond between two like atoms of a non-metal or metalloid to those atoms.", "Electrons between the atoms, as in an electride, count as an atom's unless the density has a maximum there.", "The remaining notes are on the crystal's structure and ground state.", "Dy is calculated as trivalent, with its 4f electrons held in the core, so their moment and levels are left out. Its PAW file is pslibrary's, regenerated with an added f projector that was set by agreement with VASP."], "caution": "The crystal's structure or ground state is in some doubt; see the notes after the results.", "structure": {"cell": {"a": 4.263, "b": 8.846, "c": 15.866}, "sites": [["Dy", "4g", 0, 0.2357, 0], ["Dy", "4i", 0, 0, 0.2061], ["Rh", "8l", 0, 0.2481, 0.3536], ["Ge", "4i", 0, 0, 0.4214], ["Ge", "4j", 0.5, 0, 0.0774], ["Ge", "8l", 0, 0.3464, 0.1982]], "relaxed_in": "r²SCAN", "starting_structure": "a calculated one from the Open Quantum Materials Database"}, "values": {"mean_charges_e": {"Dy": 1.63, "Rh": -1.03, "Ge": -0.3}, "charges_of_unlike_sites_e": {"Dy1": 1.69, "Dy2": 1.58, "Ge1": -0.2, "Ge2": -0.76, "Ge3": -0.13}, "mean_basin_volumes_Å3": {"Dy": 16.6, "Rh": 19.9, "Ge": 19.1}}, "ground_state": {"method": "r²SCAN", "program": "our DFT code", "energy_above_hull_meV_per_atom": 0, "magnetic_order_without_4f_moments": "none"}, "notes_on_the_results": {"notes": ["The remaining notes are on the crystal's structure and ground state.", "Learned potentials relaxed some other structures of this formula and put them higher, and DFT didn't calculate them, so one may still be lower."]}, "run_times": {"this_property": ["Our DFT code, r²SCAN single point with Bader charges (16 atoms, 288 k-points): 24 s on 16 vCPUs (AMD EPYC)."]}}